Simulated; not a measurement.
{"formula": "Sc5Sn3", "space_group": "P6_3/mcm", "property": "magnetic order and moments", "units": {"net spin moment": "μB per formula unit"}, "notes": ["The measured volume is a single paper's, mostly at room temperature, and other papers' can differ from it by 1 or 2%.", "A ground state's magnetic order is among collinear orders.", "A ground state's net spin moment is of the spins alone.", "A hybrid's magnetic order is among a few collinear orders from r²SCAN's search.", "The starting structure is a measured one from the Crystallography Open Database, with 16 atoms in the primitive cell.", "Each ground state has the lowest of a few collinear magnetic orders, which needn't be the real crystal's.", "A method without structure_from relaxed the crystal itself. Its time sums all of its runs on this crystal, with any search of magnetic orders. A method with structure_from starts from that ground state, whose runs its time leaves out, and so does one with relaxed_again_from, which then relaxes the crystal by its own method. Runs on elements and free atoms, which many crystals share, are mostly left out too. Machines differ, so like runs' times can differ severalfold. K-points are counted before symmetry."], "calculated": {"the local density approximation": [{"method": "LDA", "program": "our DFT code", "values": {"magnetic order": "none", "net spin moment": 0.0}, "volume_above_measured_percent": -4.0, "vCPU_hours": 0.17, "longest_run": "Our DFT code, LDA single point (16 atoms, 324 k-points): 23 s on 4 vCPUs (Intel Xeon)"}], "GGAs": [{"method": "AM05", "program": "VASP 6.6.1", "values": {"magnetic order": "none", "net spin moment": 0.0}, "volume_above_measured_percent": -0.7}, {"method": "BLYP", "program": "our DFT code", "values": {"magnetic order": "none", "net spin moment": 0.0}, "volume_above_measured_percent": 7.1, "vCPU_hours": 0.52, "longest_run": "Our DFT code, BLYP single point (16 atoms, 96 k-points, spin-polarised, light settings): 53 s on 4 vCPUs (Intel Xeon)"}, {"method": "PBE", "program": "VASP 6.6.1", "values": {"magnetic order": "none", "net spin moment": 0.0}, "volume_above_measured_percent": 3.2}, {"method": "PBE", "program": "our DFT code", "values": {"magnetic order": "none", "net spin moment": 0.0}, "volume_above_measured_percent": 3.2, "vCPU_hours": 0.74, "longest_run": "Our DFT code, PBE single point (16 atoms, 150 k-points, spin-polarised, light settings): 43 s on 4 vCPUs (Intel Xeon)"}, {"method": "PBEsol", "program": "our DFT code", "values": {"magnetic order": "none", "net spin moment": 0.0}, "volume_above_measured_percent": -0.8, "vCPU_hours": 0.55, "longest_run": "Our DFT code, PBEsol single point (16 atoms, 150 k-points, spin-polarised, light settings): 50 s on 4 vCPUs (Intel Xeon)"}, {"method": "PBEsol", "program": "VASP 6.6.1", "values": {"magnetic order": "none", "net spin moment": 0.0}, "volume_above_measured_percent": -0.8}, {"method": "revPBE", "program": "our DFT code", "values": {"magnetic order": "none", "net spin moment": 0.0}, "volume_above_measured_percent": 5.5, "vCPU_hours": 0.58, "longest_run": "Our DFT code, revPBE single point (16 atoms, 96 k-points, spin-polarised, light settings): 60 s on 4 vCPUs (Intel Xeon)"}, {"method": "RPBE", "program": "our DFT code", "values": {"magnetic order": "none", "net spin moment": 0.0}, "volume_above_measured_percent": 6.3, "vCPU_hours": 0.65, "longest_run": "Our DFT code, RPBE single point (16 atoms, 96 k-points, spin-polarised, light settings): 61 s on 4 vCPUs (Intel Xeon)"}], "GGAs with dispersion forces": [{"method": "BEEF-vdW", "program": "VASP 6.6.1", "values": {"magnetic order": "none", "net spin moment": 0.0}, "volume_above_measured_percent": 3.5}, {"method": "optB86b-vdW", "program": "VASP 6.6.1", "values": {"magnetic order": "none", "net spin moment": 0.0}, "volume_above_measured_percent": 0.5}, {"method": "optB88-vdW", "program": "VASP 6.6.1", "values": {"magnetic order": "none", "net spin moment": 0.0}, "volume_above_measured_percent": 1.7}, {"method": "PBE+D3", "program": "our DFT code", "values": {"magnetic order": "none", "net spin moment": 0.0}, "volume_above_measured_percent": -0.9, "vCPU_hours": 0.57, "longest_run": "Our DFT code, PBE+D3 single point (32 atoms, 108 k-points, spin-polarised, light settings): 36 s on 16 vCPUs (AMD EPYC)"}, {"method": "rev-vdW-DF2", "program": "VASP 6.6.1", "values": {"magnetic order": "none", "net spin moment": 0.0}, "volume_above_measured_percent": 0.8}, {"method": "revPBE+D3", "program": "our DFT code", "values": {"magnetic order": "none", "net spin moment": 0.0}, "volume_above_measured_percent": -2.3, "vCPU_hours": 0.61, "longest_run": "Our DFT code, revPBE+D3 single point (32 atoms, 108 k-points, spin-polarised, light settings): 39 s on 16 vCPUs (Intel Xeon)"}, {"method": "rVV10", "program": "VASP 6.6.1", "values": {"magnetic order": "none", "net spin moment": 0.0}, "volume_above_measured_percent": 3.6}, {"method": "vdW-DF-cx", "program": "VASP 6.6.1", "values": {"magnetic order": "none", "net spin moment": 0.0}, "volume_above_measured_percent": -0.4}, {"method": "vdW-DF2", "program": "VASP 6.6.1", "values": {"magnetic order": "none", "net spin moment": 0.0}, "volume_above_measured_percent": 8.4}, {"method": "vdW-DF3-opt2", "program": "VASP 6.6.1", "values": {"magnetic order": "none", "net spin moment": 0.0}, "volume_above_measured_percent": 0.4}], "meta-GGAs": [{"method": "LAK", "program": "VASP 6.6.1", "values": {"magnetic order": "none", "net spin moment": 0.0}, "volume_above_measured_percent": 5.4}, {"method": "r²SCAN", "program": "our DFT code", "values": {"magnetic order": "none", "net spin moment": 0.0}, "volume_above_measured_percent": 2.4, "vCPU_hours": 1.5, "longest_run": "Our DFT code, r²SCAN single point (16 atoms, 150 k-points, spin-polarised, light settings): 85 s on 4 vCPUs (Intel Xeon)"}, {"method": "r²SCAN", "program": "VASP 6.6.1", "qualified_as": {"magnetic order": "undecided"}, "values": {"magnetic order": "ferromagnetic", "net spin moment": 0.35}, "volume_above_measured_percent": 2.5}, {"method": "r²SCAN+D3", "program": "our DFT code", "values": {"magnetic order": "none", "net spin moment": 0.0}, "volume_above_measured_percent": 0.6, "vCPU_hours": 1.0, "longest_run": "Our DFT code, r²SCAN+D3 single point (16 atoms, 150 k-points, spin-polarised, light settings): 74 s on 4 vCPUs (Intel Xeon)"}, {"method": "r²SCAN+D4", "program": "our DFT code", "values": {"magnetic order": "none", "net spin moment": 0.0}, "volume_above_measured_percent": 1.4, "vCPU_hours": 1.5, "longest_run": "Our DFT code, r²SCAN+D4 single point (16 atoms, 150 k-points, spin-polarised, light settings): 2.7 min on 16 vCPUs (Intel Xeon)"}, {"method": "r²SCAN+rVV10", "program": "our DFT code", "values": {"magnetic order": "none", "net spin moment": 0.0}, "volume_above_measured_percent": 1.4, "vCPU_hours": 1.9, "longest_run": "Our DFT code, r²SCAN+rVV10 single point (16 atoms, 150 k-points, spin-polarised, light settings): 2.6 min on 16 vCPUs (Intel Xeon)"}], "hybrid functionals": [{"method": "B3LYP", "program": "our DFT code", "values": {"magnetic order": "none", "net spin moment": 0.0}, "volume_above_measured_percent": 4.4, "vCPU_hours": 3.3, "longest_run": "Our DFT code, B3LYP relaxation (16 atoms, 36 k-points, 4 steps): 7.0 min on 16 vCPUs (AMD EPYC)"}, {"method": "HSE06", "program": "our DFT code", "values": {"magnetic order": "none", "net spin moment": 0.0}, "volume_above_measured_percent": 2.0, "vCPU_hours": 2.6, "longest_run": "Our DFT code, HSE06 relaxation (16 atoms, 36 k-points, 4 steps): 4.0 min on 16 vCPUs (AMD EPYC)"}, {"method": "HSE06", "program": "VASP 6.6.1", "qualified_as": {"magnetic order": "undecided"}, "values": {"magnetic order": "ferromagnetic", "net spin moment": 0.39}, "volume_above_measured_percent": 2.0}, {"method": "HSE06+D3", "program": "our DFT code", "values": {"magnetic order": "none", "net spin moment": 0.0}, "volume_above_measured_percent": -3.5, "vCPU_hours": 3.5, "longest_run": "Our DFT code, HSE06+D3 relaxation (16 atoms, 36 k-points, 5 steps): 6.0 min on 16 vCPUs (AMD EPYC)"}, {"method": "HSEsol", "program": "our DFT code", "values": {"magnetic order": "none", "net spin moment": 0.0}, "volume_above_measured_percent": -0.8, "vCPU_hours": 2.5, "longest_run": "Our DFT code, HSEsol relaxation (16 atoms, 36 k-points, 5 steps): 4.1 min on 16 vCPUs (AMD EPYC)"}, {"method": "PBE0", "program": "our DFT code", "values": {"magnetic order": "none", "net spin moment": 0.0}, "volume_above_measured_percent": 1.7, "vCPU_hours": 3.1, "longest_run": "Our DFT code, PBE0 relaxation (16 atoms, 36 k-points, 4 steps): 6.2 min on 16 vCPUs (AMD EPYC)"}, {"method": "r²SCAN0", "program": "our DFT code", "values": {"magnetic order": "none", "net spin moment": 0.0}, "volume_above_measured_percent": 1.5, "vCPU_hours": 2.4, "longest_run": "Our DFT code, r²SCAN0 relaxation (16 atoms, 36 k-points, 4 steps): 3.6 min on 16 vCPUs (AMD EPYC)"}, {"method": "r²SCANh", "program": "our DFT code", "values": {"magnetic order": "none", "net spin moment": 0.0}, "volume_above_measured_percent": 2.0, "vCPU_hours": 4.2, "longest_run": "Our DFT code, r²SCANh relaxation (16 atoms, 36 k-points, 4 steps): 11 min on 16 vCPUs (Intel Xeon)"}]}, "without_a_value": [{"methods": ["r²SCAN in ABINIT"], "why": "It gave no result. Our own script stopped ABINIT's run of band energies, because its log had been silent for 30 minutes. But ABINIT logs only the first k-point of such a run, so it was probably still working. That is listed as an error, though the stop was ours."}, {"methods": ["SCAN in VASP"], "why": "It gave no result. The electrons did not reach self-consistency."}, {"methods": ["revTPSS in VASP"], "why": "Our set-up doesn't run it."}, {"methods": ["MS2 in VASP"], "why": "It gave no result. The electrons settled in another state when the bands were calculated."}, {"methods": ["r²SCAN-L in VASP"], "why": "Our set-up doesn't run it."}, {"methods": ["OFR2 in VASP"], "why": "Our set-up doesn't run it."}]}